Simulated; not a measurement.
{"material": "amorphous Hf₀.₈Al₀.₂O₁.₆₃N₀.₁₈ on 4H-SiC", "family": "amorphous insulators on GaN and silicon carbide", "design": {"channel": "4H-SiC", "host": "Hf", "guest": "Al", "share": 0.2, "nitrogen": 0.1}, "what": "one periodic stack of amorphous Hf₀.₈Al₀.₂O₁.₆₃N₀.₁₈ and 4H-SiC(0001), with two interfaces", "formula": "Al7Hf28C120H24N7O68Si120", "method": "Quenched from the melt with the learned potential PET-MAD, and partly relaxed in r²SCAN with the channel's inner planes held. The barriers use this stack's line-up, HSE06 edges for the channel, and dielectric-dependent PBE0 edges for the vibrating glass. The channel is two mirrored halves, whose backs are capped with hydrogen and face each other across a gap.", "check_against_measurements": {"summary": "Barriers for holes were compared with 18 photoemission values from three groups, mostly of simple oxides on GaN. A change of insulator within one group's values was 0.63 eV off, against 1.03 eV for predicting no change, but among the metal oxides alone it was hardly better than predicting no change. Barriers for electrons failed the same check (1.6 eV off, no better than no change), and oxynitrides, the interface's own dipole and the other properties are unchecked.", "properties": {"barrier for holes": {"bar": "missed, with an error in a change of 0.63 eV, where 0.5 was allowed and predicting no change gives 1.03", "least_change_taken_as_resolved": "0.65 eV"}}, "failed": {"barrier for electrons": "an error in a change of 1.63 eV, against a bar of 0.50 and 1.60 for predicting no change"}}, "known_limit": "Against 12 measured cases on GaN and SiC, ten of this method's conduction edges were within about 0.8 eV, as often high as low. MgO's was about 3 eV too low, and that of an oxide of Al and Ti 1.5 eV too high. So a change in the barrier for electrons between insulators was no better than predicting none.", "caveats": ["By our own rule, a cell is partly crystallised if its cations' strongest Bragg peak is over half a perfect crystal's. Glassy ones have 0.15 to 0.4 of it, and some lie between.", "The hybrid's gaps of these glasses can miss those of real films by about 2 eV either way. Silica's is 9.9 eV against a measured 8.9 (Afanas'ev and Stesmans, 2000), and MgO's barriers on GaN are 2.3 eV for holes and 0.1 for electrons, against a measured 1.2 and 2.8 (Supardan and colleagues, 2019)."], "against_photoemission": "This very pair wasn't compared. In the check's HfO₂ on 4H-SiC, the insulator's conduction edge over the channel's valence edge is 0.23 eV above one group's measured value, and the barrier for holes is 0.57 eV above one group's measured value. Nitrogen moves the valence edge, and this design may miss by another amount.", "quench_ps": 13.8, "partly_crystallised": false, "strongest_bragg_peak_of_the_cations": 0.32, "barriers_ev": {"electrons": 0.697, "holes": 1.559}, "r2scan_gap_at_one_k_point_ev": 2.364, "largest_force_left_ev_angstrom": 0.099, "structure_from_learned_potential": {"lattice_angstrom": [[9.228, 5.328, 0.0], [-9.228, 5.328, 0.0], [0.0, 0.0, 43.518]], "sites_fractional": [["Si", 0.9971, 0.4988, 0.6307], ["Si", 0.1666, 0.8334, 0.631], ["Si", 0.999, 0.0022, 0.6322], ["Si", 0.1611, 0.331, 0.6306], ["Si", 0.3308, 0.6668, 0.6296], ["Si", 0.3285, 0.1643, 0.631], ["Si", 0.4943, 0.5021, 0.6277], ["Si", 0.6627, 0.831, 0.63], ["Si", 0.4985, 0.9987, 0.6306], ["Si", 0.6687, 0.3345, 0.6289], ["Si", 0.8338, 0.6696, 0.6302], ["Si", 0.8339, 0.1676, 0.6308], ["C", 0.1647, 0.6662, 0.6158], ["C", 0.3328, 0.9995, 0.6161], ["C", 0.1643, 0.1663, 0.6155], ["C", 0.3278, 0.4994, 0.6152], ["C", 0.4979, 0.8321, 0.6154], ["C", 0.4986, 0.3338, 0.6165], ["C", 0.6657, 0.6671, 0.6152], ["C", 0.8305, 0.9992, 0.6166], ["C", 0.6665, 0.1664, 0.6161], ["C", 0.8329, 0.5027, 0.6153], ["C", 0.0, 0.8352, 0.6167], ["C", 0.9962, 0.3325, 0.6153], ["Si", 0.1662, 0.6666, 0.5722], ["Si", 0.3328, 0.9995, 0.5724], ["Si", 0.1659, 0.1662, 0.5724], ["Si", 0.3318, 0.4998, 0.5717], ["Si", 0.4995, 0.8331, 0.572], ["Si", 0.4995, 0.3331, 0.5722], ["Si", 0.667, 0.6671, 0.5717], ["Si", 0.8332, 0.0002, 0.5726], ["Si", 0.6669, 0.1665, 0.5722], ["Si", 0.8336, 0.5008, 0.5719], ["Si", 0.0002, 0.834, 0.5726], ["Si", 0.999, 0.3328, 0.5721], ["C", 0.1667, 0.5, 0.5575], ["C", 0.3333, 0.8333, 0.5575], ["C", 0.1667, 1.0, 0.5575], ["C", 0.3333, 0.3333, 0.5575], ["C", 0.5, 0.6667, 0.5575], ["C", 0.5, 0.1667, 0.5575], ["C", 0.6667, 0.5, 0.5575], ["C", 0.8333, 0.8333, 0.5575], ["C", 0.6667, 1.0, 0.5575], ["C", 0.8333, 0.3333, 0.5575], ["C", 0.0, 0.6667, 0.5575], ["C", 0.0, 0.1667, 0.5575], ["Si", 0.1667, 0.5, 0.514], ["Si", 0.3333, 0.8333, 0.514], ["Si", 0.1667, 1.0, 0.514], ["Si", 0.3333, 0.3333, 0.514], ["Si", 0.5, 0.6667, 0.514], ["Si", 0.5, 0.1667, 0.514], ["Si", 0.6667, 0.5, 0.514], ["Si", 0.8333, 0.8333, 0.514], ["Si", 0.6667, 1.0, 0.514], ["Si", 0.8333, 0.3333, 0.514], ["Si", 0.0, 0.6667, 0.514], ["Si", 0.0, 0.1667, 0.514], ["C", 0.1667, 0.6667, 0.4995], ["C", 0.3333, 0.0, 0.4995], ["C", 0.1667, 0.1667, 0.4995], ["C", 0.3333, 0.5, 0.4995], ["C", 0.5, 0.8333, 0.4995], ["C", 0.5, 0.3333, 0.4995], ["C", 0.6667, 0.6667, 0.4995], ["C", 0.8333, 0.0, 0.4995], ["C", 0.6667, 0.1667, 0.4995], ["C", 0.8333, 0.5, 0.4995], ["C", 0.0, 0.8333, 0.4995], ["C", 0.0, 0.3333, 0.4995], ["Si", 0.1667, 0.6667, 0.4561], ["Si", 0.3333, 0.0, 0.4561], ["Si", 0.1667, 0.1667, 0.4561], ["Si", 0.3333, 0.5, 0.4561], ["Si", 0.5, 0.8333, 0.4561], ["Si", 0.5, 0.3333, 0.4561], ["Si", 0.6667, 0.6667, 0.4561], ["Si", 0.8333, 0.0, 0.4561], ["Si", 0.6667, 0.1667, 0.4561], ["Si", 0.8333, 0.5, 0.4561], ["Si", 0.0, 0.8333, 0.4561], ["Si", 0.0, 0.3333, 0.4561], ["C", 1.0, 0.5, 0.4418], ["C", 0.1667, 0.8333, 0.4418], ["C", 0.0, 0.0, 0.4418], ["C", 0.1667, 0.3333, 0.4418], ["C", 0.3333, 0.6667, 0.4418], ["C", 0.3333, 0.1667, 0.4418], ["C", 0.5, 0.5, 0.4418], ["C", 0.6667, 0.8333, 0.4418], ["C", 0.5, 1.0, 0.4418], ["C", 0.6667, 0.3333, 0.4418], ["C", 0.8333, 0.6667, 0.4418], ["C", 0.8333, 0.1667, 0.4418], ["Si", 1.0, 0.5, 0.3983], ["Si", 0.1667, 0.8333, 0.3983], ["Si", 0.0, 0.0, 0.3983], ["Si", 0.1667, 0.3333, 0.3983], ["Si", 0.3333, 0.6667, 0.3983], ["Si", 0.3333, 0.1667, 0.3983], ["Si", 0.5, 0.5, 0.3983], ["Si", 0.6667, 0.8333, 0.3983], ["Si", 0.5, 1.0, 0.3983], ["Si", 0.6667, 0.3333, 0.3983], ["Si", 0.8333, 0.6667, 0.3983], ["Si", 0.8333, 0.1667, 0.3983], ["C", 0.1667, 0.6667, 0.3838], ["C", 0.3333, 0.0, 0.3838], ["C", 0.1667, 0.1667, 0.3838], ["C", 0.3333, 0.5, 0.3838], ["C", 0.5, 0.8333, 0.3838], ["C", 0.5, 0.3333, 0.3838], ["C", 0.6667, 0.6667, 0.3838], ["C", 0.8333, 0.0, 0.3838], ["C", 0.6667, 0.1667, 0.3838], ["C", 0.8333, 0.5, 0.3838], ["C", 0.0, 0.8333, 0.3838], ["C", 0.0, 0.3333, 0.3838], ["H", 0.1667, 0.6667, 0.3592], ["H", 0.3333, 0.0, 0.3592], ["H", 0.1667, 0.1667, 0.3592], ["H", 0.3333, 0.5, 0.3592], ["H", 0.5, 0.8333, 0.3592], ["H", 0.5, 0.3333, 0.3592], ["H", 0.6667, 0.6667, 0.3592], ["H", 0.8333, 0.0, 0.3592], ["H", 0.6667, 0.1667, 0.3592], ["H", 0.8333, 0.5, 0.3592], ["H", 0.0, 0.8333, 0.3592], ["H", 0.0, 0.3333, 0.3592], ["Si", 0.0045, 0.5045, 0.0015], ["Si", 0.1685, 0.839, 0.0009], ["Si", 0.005, 0.0109, 0.9988], ["Si", 0.173, 0.3402, 0.0007], ["Si", 0.3363, 0.6728, 0.0004], ["Si", 0.3384, 0.1733, 0.9989], ["Si", 0.5045, 0.5103, 0.998], ["Si", 0.6688, 0.8385, 0.0001], ["Si", 0.5017, 0.0084, 0.0002], ["Si", 0.6708, 0.339, 0.9995], ["Si", 0.8334, 0.6702, 0.9989], ["Si", 0.8353, 0.1699, 0.0017], ["C", 0.1701, 0.6717, 0.0149], ["C", 0.3355, 0.0067, 0.0149], ["C", 0.1714, 0.1719, 0.0138], ["C", 0.338, 0.507, 0.0141], ["C", 0.5025, 0.84, 0.014], ["C", 0.5044, 0.3415, 0.0127], ["C", 0.6685, 0.6719, 0.0141], ["C", 0.8365, 0.0039, 0.0146], ["C", 0.6693, 0.1725, 0.0145], ["C", 0.8357, 0.5046, 0.0142], ["C", 0.0002, 0.8397, 0.0128], ["C", 0.0034, 0.3358, 0.0149], ["Si", 0.1675, 0.6675, 0.0581], ["Si", 0.3337, 0.0014, 0.0579], ["Si", 0.1673, 0.1669, 0.0576], ["Si", 0.3347, 0.5014, 0.0578], ["Si", 0.5003, 0.8344, 0.0578], ["Si", 0.5009, 0.3351, 0.0572], ["Si", 0.6668, 0.6672, 0.0575], ["Si", 0.8341, 0.0003, 0.058], ["Si", 0.6669, 0.1678, 0.058], ["Si", 0.8332, 0.5007, 0.0577], ["Si", 0.9996, 0.8346, 0.0572], ["Si", 0.0006, 0.3335, 0.0582], ["C", 0.1667, 0.5, 0.0722], ["C", 0.3333, 0.8333, 0.0722], ["C", 0.1667, 1.0, 0.0722], ["C", 0.3333, 0.3333, 0.0722], ["C", 0.5, 0.6667, 0.0722], ["C", 0.5, 0.1667, 0.0722], ["C", 0.6667, 0.5, 0.0722], ["C", 0.8333, 0.8333, 0.0722], ["C", 0.6667, 1.0, 0.0722], ["C", 0.8333, 0.3333, 0.0722], ["C", 0.0, 0.6667, 0.0722], ["C", 0.0, 0.1667, 0.0722], ["Si", 0.1667, 0.5, 0.1157], ["Si", 0.3333, 0.8333, 0.1157], ["Si", 0.1667, 1.0, 0.1157], ["Si", 0.3333, 0.3333, 0.1157], ["Si", 0.5, 0.6667, 0.1157], ["Si", 0.5, 0.1667, 0.1157], ["Si", 0.6667, 0.5, 0.1157], ["Si", 0.8333, 0.8333, 0.1157], ["Si", 0.6667, 1.0, 0.1157], ["Si", 0.8333, 0.3333, 0.1157], ["Si", 0.0, 0.6667, 0.1157], ["Si", 0.0, 0.1667, 0.1157], ["C", 0.1667, 0.6667, 0.1302], ["C", 0.3333, 0.0, 0.1302], ["C", 0.1667, 0.1667, 0.1302], ["C", 0.3333, 0.5, 0.1302], ["C", 0.5, 0.8333, 0.1302], ["C", 0.5, 0.3333, 0.1302], ["C", 0.6667, 0.6667, 0.1302], ["C", 0.8333, 0.0, 0.1302], ["C", 0.6667, 0.1667, 0.1302], ["C", 0.8333, 0.5, 0.1302], ["C", 0.0, 0.8333, 0.1302], ["C", 0.0, 0.3333, 0.1302], ["Si", 0.1667, 0.6667, 0.1736], ["Si", 0.3333, 0.0, 0.1736], ["Si", 0.1667, 0.1667, 0.1736], ["Si", 0.3333, 0.5, 0.1736], ["Si", 0.5, 0.8333, 0.1736], ["Si", 0.5, 0.3333, 0.1736], ["Si", 0.6667, 0.6667, 0.1736], ["Si", 0.8333, 0.0, 0.1736], ["Si", 0.6667, 0.1667, 0.1736], ["Si", 0.8333, 0.5, 0.1736], ["Si", 0.0, 0.8333, 0.1736], ["Si", 0.0, 0.3333, 0.1736], ["C", 1.0, 0.5, 0.1879], ["C", 0.1667, 0.8333, 0.1879], ["C", 0.0, 0.0, 0.1879], ["C", 0.1667, 0.3333, 0.1879], ["C", 0.3333, 0.6667, 0.1879], ["C", 0.3333, 0.1667, 0.1879], ["C", 0.5, 0.5, 0.1879], ["C", 0.6667, 0.8333, 0.1879], ["C", 0.5, 1.0, 0.1879], ["C", 0.6667, 0.3333, 0.1879], ["C", 0.8333, 0.6667, 0.1879], ["C", 0.8333, 0.1667, 0.1879], ["Si", 1.0, 0.5, 0.2314], ["Si", 0.1667, 0.8333, 0.2314], ["Si", 0.0, 0.0, 0.2314], ["Si", 0.1667, 0.3333, 0.2314], ["Si", 0.3333, 0.6667, 0.2314], ["Si", 0.3333, 0.1667, 0.2314], ["Si", 0.5, 0.5, 0.2314], ["Si", 0.6667, 0.8333, 0.2314], ["Si", 0.5, 1.0, 0.2314], ["Si", 0.6667, 0.3333, 0.2314], ["Si", 0.8333, 0.6667, 0.2314], ["Si", 0.8333, 0.1667, 0.2314], ["C", 0.1667, 0.6667, 0.2459], ["C", 0.3333, 0.0, 0.2459], ["C", 0.1667, 0.1667, 0.2459], ["C", 0.3333, 0.5, 0.2459], ["C", 0.5, 0.8333, 0.2459], ["C", 0.5, 0.3333, 0.2459], ["C", 0.6667, 0.6667, 0.2459], ["C", 0.8333, 0.0, 0.2459], ["C", 0.6667, 0.1667, 0.2459], ["C", 0.8333, 0.5, 0.2459], ["C", 0.0, 0.8333, 0.2459], ["C", 0.0, 0.3333, 0.2459], ["H", 0.1667, 0.6667, 0.2705], ["H", 0.3333, 0.0, 0.2705], ["H", 0.1667, 0.1667, 0.2705], ["H", 0.3333, 0.5, 0.2705], ["H", 0.5, 0.8333, 0.2705], ["H", 0.5, 0.3333, 0.2705], ["H", 0.6667, 0.6667, 0.2705], ["H", 0.8333, 0.0, 0.2705], ["H", 0.6667, 0.1667, 0.2705], ["H", 0.8333, 0.5, 0.2705], ["H", 0.0, 0.8333, 0.2705], ["H", 0.0, 0.3333, 0.2705], ["O", 0.2547, 0.5493, 0.7227], ["N", 0.5547, 0.3899, 0.9035], ["Hf", 0.5451, 0.1968, 0.7442], ["Hf", 0.6505, 0.981, 0.6969], ["O", 0.8368, 0.0489, 0.7896], ["Hf", 0.8359, 0.1654, 0.8777], ["O", 0.1901, 0.3467, 0.9633], ["Hf", 0.4922, 0.2061, 0.9276], ["O", 0.9783, 0.4598, 0.7943], ["O", 0.8522, 0.003, 0.9053], ["O", 0.7547, 0.7642, 0.7724], ["Hf", 0.2836, 0.2792, 0.7502], ["O", 0.1806, 0.754, 0.9044], ["O", 0.8386, 0.1675, 0.6704], ["O", 0.3289, 0.1117, 0.7281], ["O", 0.7017, 0.9745, 0.8557], ["O", 0.1467, 0.3251, 0.6673], ["N", 0.6821, 0.4065, 0.7277], ["O", 0.4941, 0.0171, 0.9625], ["Hf", 0.1291, 0.6571, 0.8146], ["O", 0.3853, 0.9811, 0.7744], ["O", 0.8684, 0.5042, 0.91], ["O", 0.5094, 0.5306, 0.96], ["O", 0.2572, 0.8026, 0.7319], ["O", 0.7897, 0.2412, 0.8403], ["Al", 0.0142, 0.1902, 0.692], ["O", 0.552, 0.8529, 0.79], ["Hf", 0.7689, 0.3868, 0.8138], ["Hf", 0.4104, 0.1434, 0.8087], ["Hf", 0.7696, 0.8328, 0.8703], ["O", 0.3475, 0.1824, 0.9611], ["O", 0.0854, 0.5231, 0.859], ["N", 0.9972, 0.008, 0.6717], ["Al", 0.1767, 0.0554, 0.6942], ["O", 0.9751, 0.2928, 0.7227], ["O", 0.1443, 0.182, 0.7171], ["O", 0.4302, 0.779, 0.9045], ["Hf", 0.8477, 0.364, 0.7027], ["Hf", 0.6238, 0.5463, 0.7563], ["O", 0.6522, 0.6973, 0.8362], ["O", 0.2625, 0.6489, 0.7811], ["O", 0.1767, 0.8388, 0.964], ["Hf", 0.3558, 0.8678, 0.8679], ["O", 0.5514, 0.3198, 0.8365], ["Hf", 0.4506, 0.6323, 0.7027], ["Al", 0.8239, 0.999, 0.9452], ["O", 0.6523, 0.8227, 0.6685], ["N", 0.0596, 0.7766, 0.7889], ["Hf", 0.4325, 0.6126, 0.9258], ["O", 0.2642, 0.1709, 0.8357], ["Hf", 0.8733, 0.74, 0.807], ["Hf", 0.1731, 0.912, 0.7535], ["Hf", 0.4093, 0.332, 0.8661], ["O", 0.449, 0.4495, 0.7227], ["Hf", 0.0072, 0.6523, 0.8791], ["Hf", 0.0919, 0.452, 0.7554], ["Hf", 0.064, 0.1315, 0.813], ["O", 0.8304, 0.1594, 0.9632], ["Hf", 0.6408, 0.4912, 0.6895], ["N", 0.5353, 0.8239, 0.7308], ["Al", 0.3957, 0.8163, 0.7593], ["O", 0.4892, 0.5159, 0.6659], ["O", 0.6789, 0.1532, 0.7208], ["O", 0.6776, 0.8512, 0.9623], ["O", 0.4716, 0.024, 0.8366], ["O", 0.0395, 0.8858, 0.7187], ["O", 0.453, 0.5347, 0.779], ["O", 0.0511, 0.2423, 0.8522], ["O", 0.9933, 0.288, 0.9116], ["O", 0.0031, 0.491, 0.9646], ["O", 0.3436, 0.7179, 0.8379], ["Al", 0.8702, 0.8472, 0.6982], ["O", 0.7376, 0.5321, 0.7908], ["O", 0.6751, 0.3304, 0.9605], ["O", 0.9965, 0.541, 0.729], ["O", 0.331, 0.6683, 0.6686], ["O", 0.5128, 0.9937, 0.6677], ["O", 0.3481, 0.4691, 0.8455], ["O", 0.1873, 0.0881, 0.7811], ["O", 0.874, 0.7352, 0.8908], ["O", 0.821, 0.6708, 0.6688], ["O", 0.1693, 0.8268, 0.6688], ["O", 0.6929, 0.676, 0.7156], ["O", 0.2756, 0.1943, 0.9012], ["Hf", 0.1448, 0.2314, 0.9262], ["Hf", 0.7239, 0.5781, 0.9214], ["N", 0.9907, 0.498, 0.6697], ["O", 0.6824, 0.3462, 0.6672], ["O", 0.8976, 0.5965, 0.8373], ["O", 0.9361, 0.9267, 0.8347], ["O", 0.2706, 0.4431, 0.9022], ["Hf", 0.6657, 0.0527, 0.8122], ["Al", 0.7269, 0.9048, 0.7582], ["Al", 0.1791, 0.4289, 0.8641], ["O", 0.0004, 0.0392, 0.9599], ["O", 0.3462, 0.6837, 0.9617], ["O", 0.4625, 0.2977, 0.7733], ["O", 0.8219, 0.9689, 0.7212], ["N", 0.6417, 0.2053, 0.7878], ["Hf", 0.862, 0.3453, 0.9358], ["O", 0.4032, 0.0182, 0.9047], ["O", 0.1432, 0.3069, 0.7792], ["O", 0.7081, 0.1966, 0.9067], ["Hf", 0.3305, 0.8507, 0.937], ["Hf", 0.1559, 0.6611, 0.695], ["Hf", 0.4654, 0.6503, 0.8147], ["O", 0.8186, 0.6578, 0.9618], ["O", 0.3202, 0.1552, 0.668], ["O", 0.6244, 0.6895, 0.9043], ["O", 0.1645, 0.8123, 0.849]]}, "structure_after_r2scan": {"lattice_angstrom": [[9.228, 5.328, 0.0], [-9.228, 5.328, 0.0], [0.0, 0.0, 43.518]], "sites_fractional": [["Si", 0.9952, 0.4955, 0.6304], ["Si", 0.1655, 0.8301, 0.6308], ["Si", 0.9978, 0.9991, 0.6319], ["Si", 0.1601, 0.3281, 0.6303], ["Si", 0.3299, 0.664, 0.6295], ["Si", 0.3268, 0.1609, 0.6309], ["Si", 0.4931, 0.4994, 0.6277], ["Si", 0.6628, 0.829, 0.6296], ["Si", 0.498, 0.9961, 0.6304], ["Si", 0.6671, 0.3316, 0.6286], ["Si", 0.8316, 0.6663, 0.63], ["Si", 0.8324, 0.1645, 0.6305], ["C", 0.1639, 0.6635, 0.6158], ["C", 0.332, 0.997, 0.616], ["C", 0.1634, 0.1639, 0.6154], ["C", 0.3269, 0.497, 0.6151], ["C", 0.497, 0.8295, 0.6154], ["C", 0.497, 0.331, 0.6165], ["C", 0.6643, 0.6645, 0.615], ["C", 0.83, 0.9971, 0.6162], ["C", 0.6654, 0.1641, 0.616], ["C", 0.8313, 0.5001, 0.6152], ["C", 0.9988, 0.8323, 0.6166], ["C", 0.9955, 0.3301, 0.6152], ["Si", 0.1662, 0.666, 0.5722], ["Si", 0.3328, 0.9991, 0.5725], ["Si", 0.1656, 0.1657, 0.5724], ["Si", 0.3316, 0.4993, 0.5718], ["Si", 0.4992, 0.8325, 0.572], ["Si", 0.4991, 0.3326, 0.5722], ["Si", 0.6667, 0.6666, 0.5717], ["Si", 0.8331, 0.9998, 0.5724], ["Si", 0.6668, 0.1661, 0.5721], ["Si", 0.8334, 0.5005, 0.5719], ["Si", 0.0, 0.8334, 0.5726], ["Si", 0.9989, 0.3324, 0.5721], ["C", 0.1667, 0.5, 0.5575], ["C", 0.3333, 0.8333, 0.5575], ["C", 0.1667, 1.0, 0.5575], ["C", 0.3333, 0.3333, 0.5575], ["C", 0.5, 0.6667, 0.5575], ["C", 0.5, 0.1667, 0.5575], ["C", 0.6667, 0.5, 0.5575], ["C", 0.8333, 0.8333, 0.5575], ["C", 0.6667, 1.0, 0.5575], ["C", 0.8333, 0.3333, 0.5575], ["C", 0.0, 0.6667, 0.5575], ["C", 0.0, 0.1667, 0.5575], ["Si", 0.1667, 0.5, 0.514], ["Si", 0.3333, 0.8333, 0.514], ["Si", 0.1667, 1.0, 0.514], ["Si", 0.3333, 0.3333, 0.514], ["Si", 0.5, 0.6667, 0.514], ["Si", 0.5, 0.1667, 0.514], ["Si", 0.6667, 0.5, 0.514], ["Si", 0.8333, 0.8333, 0.514], ["Si", 0.6667, 1.0, 0.514], ["Si", 0.8333, 0.3333, 0.514], ["Si", 0.0, 0.6667, 0.514], ["Si", 0.0, 0.1667, 0.514], ["C", 0.1667, 0.6667, 0.4995], ["C", 0.3333, 0.0, 0.4995], ["C", 0.1667, 0.1667, 0.4995], ["C", 0.3333, 0.5, 0.4995], ["C", 0.5, 0.8333, 0.4995], ["C", 0.5, 0.3333, 0.4995], ["C", 0.6667, 0.6667, 0.4995], ["C", 0.8333, 0.0, 0.4995], ["C", 0.6667, 0.1667, 0.4995], ["C", 0.8333, 0.5, 0.4995], ["C", 0.0, 0.8333, 0.4995], ["C", 0.0, 0.3333, 0.4995], ["Si", 0.1667, 0.6667, 0.4561], ["Si", 0.3333, 0.0, 0.4561], ["Si", 0.1667, 0.1667, 0.4561], ["Si", 0.3333, 0.5, 0.4561], ["Si", 0.5, 0.8333, 0.4561], ["Si", 0.5, 0.3333, 0.4561], ["Si", 0.6667, 0.6667, 0.4561], ["Si", 0.8333, 0.0, 0.4561], ["Si", 0.6667, 0.1667, 0.4561], ["Si", 0.8333, 0.5, 0.4561], ["Si", 0.0, 0.8333, 0.4561], ["Si", 0.0, 0.3333, 0.4561], ["C", 1.0, 0.5, 0.4418], ["C", 0.1667, 0.8333, 0.4418], ["C", 0.0, 0.0, 0.4418], ["C", 0.1667, 0.3333, 0.4418], ["C", 0.3333, 0.6667, 0.4418], ["C", 0.3333, 0.1667, 0.4418], ["C", 0.5, 0.5, 0.4418], ["C", 0.6667, 0.8333, 0.4418], ["C", 0.5, 1.0, 0.4418], ["C", 0.6667, 0.3333, 0.4418], ["C", 0.8333, 0.6667, 0.4418], ["C", 0.8333, 0.1667, 0.4418], ["Si", 1.0, 0.5, 0.3983], ["Si", 0.1667, 0.8333, 0.3983], ["Si", 0.0, 0.0, 0.3983], ["Si", 0.1667, 0.3333, 0.3983], ["Si", 0.3333, 0.6667, 0.3983], ["Si", 0.3333, 0.1667, 0.3983], ["Si", 0.5, 0.5, 0.3983], ["Si", 0.6667, 0.8333, 0.3983], ["Si", 0.5, 1.0, 0.3983], ["Si", 0.6667, 0.3333, 0.3983], ["Si", 0.8333, 0.6667, 0.3983], ["Si", 0.8333, 0.1667, 0.3983], ["C", 0.1667, 0.6667, 0.3838], ["C", 0.3333, 0.0, 0.3838], ["C", 0.1667, 0.1667, 0.3838], ["C", 0.3333, 0.5, 0.3838], ["C", 0.5, 0.8333, 0.3838], ["C", 0.5, 0.3333, 0.3838], ["C", 0.6667, 0.6667, 0.3838], ["C", 0.8333, 0.0, 0.3838], ["C", 0.6667, 0.1667, 0.3838], ["C", 0.8333, 0.5, 0.3838], ["C", 0.0, 0.8333, 0.3838], ["C", 0.0, 0.3333, 0.3838], ["H", 0.1667, 0.6667, 0.3592], ["H", 0.3333, 0.0, 0.3592], ["H", 0.1667, 0.1667, 0.3592], ["H", 0.3333, 0.5, 0.3592], ["H", 0.5, 0.8333, 0.3592], ["H", 0.5, 0.3333, 0.3592], ["H", 0.6667, 0.6667, 0.3592], ["H", 0.8333, 0.0, 0.3592], ["H", 0.6667, 0.1667, 0.3592], ["H", 0.8333, 0.5, 0.3592], ["H", 0.0, 0.8333, 0.3592], ["H", 0.0, 0.3333, 0.3592], ["Si", 0.0047, 0.5018, 0.0011], ["Si", 0.1682, 0.8356, 0.0006], ["Si", 0.0046, 0.0068, 0.9989], ["Si", 0.1734, 0.3372, 1.0], ["Si", 0.3359, 0.6689, 0.0006], ["Si", 0.3387, 0.1694, 0.9979], ["Si", 0.5052, 0.5064, 0.9979], ["Si", 0.6682, 0.8343, 0.0002], ["Si", 0.5009, 0.0033, 0.0], ["Si", 0.6717, 0.3356, 0.9995], ["Si", 0.8333, 0.6664, 0.9985], ["Si", 0.8351, 0.166, 0.0016], ["C", 0.1698, 0.6688, 0.0148], ["C", 0.3354, 0.0035, 0.0146], ["C", 0.1718, 0.1691, 0.0133], ["C", 0.338, 0.5035, 0.0139], ["C", 0.5022, 0.8363, 0.0141], ["C", 0.5045, 0.3377, 0.0124], ["C", 0.6688, 0.6687, 0.0141], ["C", 0.8362, 0.0006, 0.0146], ["C", 0.669, 0.1686, 0.0143], ["C", 0.8363, 0.5018, 0.0141], ["C", 0.0001, 0.8363, 0.0127], ["C", 0.0036, 0.3331, 0.0146], ["Si", 0.1674, 0.667, 0.058], ["Si", 0.3337, 0.0009, 0.0577], ["Si", 0.1676, 0.1665, 0.0573], ["Si", 0.3345, 0.5007, 0.0576], ["Si", 0.5001, 0.8337, 0.0577], ["Si", 0.5008, 0.3343, 0.057], ["Si", 0.6667, 0.6666, 0.0575], ["Si", 0.834, 0.9997, 0.058], ["Si", 0.6667, 0.167, 0.0579], ["Si", 0.8333, 0.5002, 0.0576], ["Si", 0.9995, 0.834, 0.0572], ["Si", 0.0007, 0.333, 0.058], ["C", 0.1667, 0.5, 0.0722], ["C", 0.3333, 0.8333, 0.0722], ["C", 0.1667, 1.0, 0.0722], ["C", 0.3333, 0.3333, 0.0722], ["C", 0.5, 0.6667, 0.0722], ["C", 0.5, 0.1667, 0.0722], ["C", 0.6667, 0.5, 0.0722], ["C", 0.8333, 0.8333, 0.0722], ["C", 0.6667, 1.0, 0.0722], ["C", 0.8333, 0.3333, 0.0722], ["C", 0.0, 0.6667, 0.0722], ["C", 0.0, 0.1667, 0.0722], ["Si", 0.1667, 0.5, 0.1157], ["Si", 0.3333, 0.8333, 0.1157], ["Si", 0.1667, 1.0, 0.1157], ["Si", 0.3333, 0.3333, 0.1157], ["Si", 0.5, 0.6667, 0.1157], ["Si", 0.5, 0.1667, 0.1157], ["Si", 0.6667, 0.5, 0.1157], ["Si", 0.8333, 0.8333, 0.1157], ["Si", 0.6667, 1.0, 0.1157], ["Si", 0.8333, 0.3333, 0.1157], ["Si", 0.0, 0.6667, 0.1157], ["Si", 0.0, 0.1667, 0.1157], ["C", 0.1667, 0.6667, 0.1302], ["C", 0.3333, 0.0, 0.1302], ["C", 0.1667, 0.1667, 0.1302], ["C", 0.3333, 0.5, 0.1302], ["C", 0.5, 0.8333, 0.1302], ["C", 0.5, 0.3333, 0.1302], ["C", 0.6667, 0.6667, 0.1302], ["C", 0.8333, 0.0, 0.1302], ["C", 0.6667, 0.1667, 0.1302], ["C", 0.8333, 0.5, 0.1302], ["C", 0.0, 0.8333, 0.1302], ["C", 0.0, 0.3333, 0.1302], ["Si", 0.1667, 0.6667, 0.1736], ["Si", 0.3333, 0.0, 0.1736], ["Si", 0.1667, 0.1667, 0.1736], ["Si", 0.3333, 0.5, 0.1736], ["Si", 0.5, 0.8333, 0.1736], ["Si", 0.5, 0.3333, 0.1736], ["Si", 0.6667, 0.6667, 0.1736], ["Si", 0.8333, 0.0, 0.1736], ["Si", 0.6667, 0.1667, 0.1736], ["Si", 0.8333, 0.5, 0.1736], ["Si", 0.0, 0.8333, 0.1736], ["Si", 0.0, 0.3333, 0.1736], ["C", 1.0, 0.5, 0.1879], ["C", 0.1667, 0.8333, 0.1879], ["C", 0.0, 0.0, 0.1879], ["C", 0.1667, 0.3333, 0.1879], ["C", 0.3333, 0.6667, 0.1879], ["C", 0.3333, 0.1667, 0.1879], ["C", 0.5, 0.5, 0.1879], ["C", 0.6667, 0.8333, 0.1879], ["C", 0.5, 1.0, 0.1879], ["C", 0.6667, 0.3333, 0.1879], ["C", 0.8333, 0.6667, 0.1879], ["C", 0.8333, 0.1667, 0.1879], ["Si", 1.0, 0.5, 0.2314], ["Si", 0.1667, 0.8333, 0.2314], ["Si", 0.0, 0.0, 0.2314], ["Si", 0.1667, 0.3333, 0.2314], ["Si", 0.3333, 0.6667, 0.2314], ["Si", 0.3333, 0.1667, 0.2314], ["Si", 0.5, 0.5, 0.2314], ["Si", 0.6667, 0.8333, 0.2314], ["Si", 0.5, 1.0, 0.2314], ["Si", 0.6667, 0.3333, 0.2314], ["Si", 0.8333, 0.6667, 0.2314], ["Si", 0.8333, 0.1667, 0.2314], ["C", 0.1667, 0.6667, 0.2459], ["C", 0.3333, 0.0, 0.2459], ["C", 0.1667, 0.1667, 0.2459], ["C", 0.3333, 0.5, 0.2459], ["C", 0.5, 0.8333, 0.2459], ["C", 0.5, 0.3333, 0.2459], ["C", 0.6667, 0.6667, 0.2459], ["C", 0.8333, 0.0, 0.2459], ["C", 0.6667, 0.1667, 0.2459], ["C", 0.8333, 0.5, 0.2459], ["C", 0.0, 0.8333, 0.2459], ["C", 0.0, 0.3333, 0.2459], ["H", 0.1667, 0.6667, 0.2705], ["H", 0.3333, 0.0, 0.2705], ["H", 0.1667, 0.1667, 0.2705], ["H", 0.3333, 0.5, 0.2705], ["H", 0.5, 0.8333, 0.2705], ["H", 0.5, 0.3333, 0.2705], ["H", 0.6667, 0.6667, 0.2705], ["H", 0.8333, 0.0, 0.2705], ["H", 0.6667, 0.1667, 0.2705], ["H", 0.8333, 0.5, 0.2705], ["H", 0.0, 0.8333, 0.2705], ["H", 0.0, 0.3333, 0.2705], ["O", 0.2467, 0.5368, 0.7225], ["N", 0.546, 0.3709, 0.904], ["Hf", 0.5385, 0.1833, 0.744], ["Hf", 0.6465, 0.9712, 0.6969], ["O", 0.8264, 0.0328, 0.7895], ["Hf", 0.8287, 0.1527, 0.8779], ["O", 0.1918, 0.3437, 0.9625], ["Hf", 0.5046, 0.1922, 0.9281], ["O", 0.9677, 0.4432, 0.7943], ["O", 0.8465, 0.9916, 0.9057], ["O", 0.7466, 0.7494, 0.7726], ["Hf", 0.2755, 0.2655, 0.7509], ["O", 0.1739, 0.7443, 0.9044], ["O", 0.8365, 0.1621, 0.67], ["O", 0.3211, 0.0972, 0.7278], ["O", 0.6957, 0.9614, 0.8561], ["O", 0.1453, 0.3209, 0.667], ["N", 0.6736, 0.3935, 0.7277], ["O", 0.493, 0.008, 0.9621], ["Hf", 0.118, 0.6407, 0.8145], ["O", 0.3748, 0.9662, 0.7746], ["O", 0.8597, 0.49, 0.9097], ["O", 0.5109, 0.5238, 0.9598], ["O", 0.2488, 0.7903, 0.732], ["O", 0.7791, 0.2258, 0.8408], ["Al", 0.0136, 0.1841, 0.6913], ["O", 0.5428, 0.8372, 0.7898], ["Hf", 0.7579, 0.3704, 0.8142], ["Hf", 0.4033, 0.1283, 0.8089], ["Hf", 0.7617, 0.8179, 0.8708], ["O", 0.3492, 0.1747, 0.96], ["O", 0.078, 0.5095, 0.8596], ["N", 0.9948, 0.0026, 0.6715], ["Al", 0.1742, 0.0462, 0.6943], ["O", 0.9707, 0.2817, 0.722], ["O", 0.1415, 0.1736, 0.7168], ["O", 0.4189, 0.7611, 0.9043], ["Hf", 0.8441, 0.3547, 0.7022], ["Hf", 0.6165, 0.5325, 0.7565], ["O", 0.6431, 0.683, 0.8367], ["O", 0.2514, 0.6345, 0.7806], ["O", 0.1744, 0.8341, 0.9637], ["Hf", 0.3461, 0.8513, 0.8678], ["O", 0.5431, 0.3044, 0.8367], ["Hf", 0.4411, 0.6179, 0.7032], ["Al", 0.8213, 0.9917, 0.9456], ["O", 0.6578, 0.8217, 0.668], ["N", 0.0485, 0.7584, 0.7884], ["Hf", 0.423, 0.5978, 0.9262], ["O", 0.257, 0.1581, 0.8349], ["Hf", 0.8639, 0.724, 0.8073], ["Hf", 0.1626, 0.8974, 0.7536], ["Hf", 0.3983, 0.3157, 0.8664], ["O", 0.4419, 0.4353, 0.7225], ["Hf", 0.9994, 0.6401, 0.8793], ["Hf", 0.0826, 0.4389, 0.7553], ["Hf", 0.0561, 0.1168, 0.8131], ["O", 0.8307, 0.1534, 0.9631], ["Hf", 0.6346, 0.4814, 0.6897], ["N", 0.5264, 0.812, 0.7306], ["Al", 0.3865, 0.8026, 0.7595], ["O", 0.4863, 0.51, 0.6658], ["O", 0.674, 0.1443, 0.7204], ["O", 0.676, 0.845, 0.9624], ["O", 0.4625, 0.007, 0.8364], ["O", 0.0332, 0.8733, 0.718], ["O", 0.4435, 0.5199, 0.7789], ["O", 0.0399, 0.2284, 0.8518], ["O", 0.9908, 0.2783, 0.911], ["O", 0.0051, 0.4889, 0.9641], ["O", 0.3363, 0.7042, 0.8375], ["Al", 0.864, 0.8386, 0.6974], ["O", 0.7286, 0.5164, 0.7909], ["O", 0.6796, 0.3264, 0.9606], ["O", 0.9898, 0.5289, 0.7289], ["O", 0.3282, 0.6621, 0.6686], ["O", 0.5136, 0.9891, 0.6675], ["O", 0.3366, 0.4523, 0.845], ["O", 0.1751, 0.0719, 0.7808], ["O", 0.8633, 0.7187, 0.8907], ["O", 0.8167, 0.6658, 0.6687], ["O", 0.1678, 0.8205, 0.6686], ["O", 0.6844, 0.6632, 0.7156], ["O", 0.251, 0.1757, 0.8979], ["Hf", 0.138, 0.2158, 0.9265], ["Hf", 0.7132, 0.5622, 0.9221], ["N", 0.9872, 0.4918, 0.6695], ["O", 0.6798, 0.341, 0.6668], ["O", 0.8917, 0.5826, 0.8371], ["O", 0.9267, 0.911, 0.8347], ["O", 0.2668, 0.4295, 0.9019], ["Hf", 0.6574, 0.0362, 0.8126], ["Al", 0.7177, 0.8893, 0.7583], ["Al", 0.1695, 0.4128, 0.8648], ["O", 0.9986, 0.0322, 0.9599], ["O", 0.3433, 0.6766, 0.9619], ["O", 0.454, 0.2815, 0.7733], ["O", 0.8139, 0.9543, 0.7215], ["N", 0.6341, 0.189, 0.7878], ["Hf", 0.8665, 0.3405, 0.936], ["O", 0.3993, 0.0064, 0.9044], ["O", 0.133, 0.2918, 0.779], ["O", 0.7035, 0.1871, 0.908], ["Hf", 0.3246, 0.8398, 0.9369], ["Hf", 0.1517, 0.6533, 0.6947], ["Hf", 0.4569, 0.6338, 0.815], ["O", 0.8181, 0.6519, 0.9615], ["O", 0.316, 0.1486, 0.6678], ["O", 0.6134, 0.6722, 0.9041], ["O", 0.1561, 0.7974, 0.8488]]}, "definitions": "The barrier for holes is the channel's valence edge less the insulator's, and that for electrons is the insulator's conduction edge less the channel's. By our own rule, the glass's valence edge passes over one filled level for every 20 anions, which in oxides usually puts it 0.2 to 0.7 eV under the highest, and with nitrogen can put it further. Its conduction edge passes over up to as many empty levels that are spread over fewer than ten atoms.", "run_times": ["r²SCAN and HSE06 on the channel's crystal (8 atoms): 8 s on 16 vCPUs (Intel Xeon).", "melt, quench and vibrations of the glass with PET-MAD, 6 runs (104 atoms): 1,847 to 2,560 s each on 4 vCPUs (AMD EPYC).", "r²SCAN relaxation of the glass in the DFT code, 6 runs (104 atoms): 311 to 890 s each on 16 vCPUs (Intel Xeon).", "levels of the glass in the DFT code, once with HSE06 and twice with dielectric-dependent PBE0, 6 runs (104 atoms): 558 to 690 s each on 16 vCPUs (Intel Xeon).", "melt and quench of the insulator on the channel with PET-MAD, 10 runs (278 atoms): 797 to 2,827 s each on 16 vCPUs (AMD EPYC, Intel Xeon).", "r²SCAN relaxation of the stack in the DFT code, 10 runs (374 atoms): 244 to 750 s each on 16 vCPUs (Intel Xeon)."]}